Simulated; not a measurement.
{"formula": "Hf3Zn3N", "space_group": "Fd-3m", "property": "dilute substitutional solute", "of": {"solute": "Si"}, "method": {"name": "r²SCAN supercell, relaxed in a fixed cell and corrected for its strain", "program": "dft", "known_error": "In pure non-magnetic metals, plain r²SCAN missed 22 measured heats of solution by 0.13 eV on average and up to 0.5, 32 changes of volume by 0.6 Å³ and up to 3.8, with transition metals' the worst, and 18 bindings with a vacancy by 0.07 eV and up to 0.2, and all three heats at saturation were 0.3 to 0.7 eV too high; no compound was checked."}, "notes": ["One atom of Si took the place of one of Zn or N or Hf in a supercell of 56 atoms that repeats every 8.4 Å, and the atoms were relaxed in the fixed cell. Each of four unlike sites was calculated.", "An element's sites are numbered in the order in which the structure lists them.", "The values leave out spin–orbit coupling."], "caution": "Some of these results are doubtful; see the notes after them.", "values": {"replaces": "Zn", "site": ["Zn", "32e", 0.2065, 0.2065, 0.2065], "heat_of_solution_from_its_element_eV": -0.66, "chemical_potential_of_the_replaced_atom_for_that_heat_from_its_element_eV": -0.34, "heat_of_solution_at_saturation_eV": 0.65, "change_of_volume_Å3_per_solute_atom": -0.8}, "structure": {"origin_choice": 2, "cell": {"a": 11.941}, "sites": [["Hf", "48f", 0.4385, 0.125, 0.125], ["Zn", "16c", 0, 0, 0], ["Zn", "32e", 0.2065, 0.2065, 0.2065], ["N", "16d", 0.5, 0.5, 0.5]], "relaxed_in": "r²SCAN", "starting_structure": "a calculated one from the Materials Project"}, "ground_state": {"method": "r²SCAN", "program": "dft", "energy_above_hull_meV_per_atom": 0, "magnetic_order": "none"}, "notes_on_the_results": {"notes": ["Its heat of solution on Zn2 is −0.66 eV, counted from Si (space group Fd-3m), so dissolving it gives off heat. That is for the growth of the host that favours the solute most, with a chemical potential, counted from the element at 0 K, of −0.34 eV for Zn, in equilibrium with solid Hf₃ZnN from the Materials Project. The heat would be −0.43 eV on Zn1, 0.91 eV on N and 2.05 eV on Hf, in the growth that favours each. So those differences needn't be site preferences. The Si prefers the site of Zn2 to that of N by 1.54 eV where the host is grown poorest in Zn, the site of Zn2 to that of N by 1.58 eV where it is poorest in N, and the site of Zn2 to that of N by 2.19 eV where it is poorest in Hf. At saturation the heat on Zn2 is 0.65 eV, with chemical potentials, counted from the elements at 0 K, of −1.09 eV for Si and −0.11 eV for Zn, in equilibrium with solid HfN from OQMD, solid Hf₅Si₃N from the Materials Project and solid Hf₆Zn₂₃Si (structure by analogy). That heat depends on how stable solid HfN and solid Hf₆Zn₂₃Si really are, for which only a predicted structure was used. The higher the heat at saturation, the less dissolves.", "With the Si on Zn2, relaxing moves the nearest atoms: 6 Zn by under 0.01 Å on average; 3 Hf by 0.02 Å inwards. The Si ends 0.11 Å off the site, and as nearest neighbours has 6 Zn at 2.59 to 2.86 Å and 6 Hf at 2.75 to 3.07 Å. By the cell's stress and the host's bulk modulus, each atom of Si would shrink the crystal by 0.8 Å³, or 5% of a mean atom's volume. This state has no moments, and no run started with one on the solute.", "On Zn1 the Si would change the volume by −0.7 Å³, and has 6 Zn at 2.60 Å and 6 Hf at 3.08 Å. On N it would change the volume by +18.1 Å³, and has 6 Hf at 2.45 Å. On Hf it would change the volume by +0.1 Å³, ends 0.52 Å off the site, and has 1 N at 1.86 Å.", "No site between the atoms was calculated. Each cell was relaxed again after the Si had been pushed 0.3 Å off its place, so that no symmetry could hold it. That lowered the cell's energy by 0.11 eV for the lone Si on Hf, and the results above are for that form. A lower form may still have been missed. Zero-point motion and the entropy of vibrations are left out."]}, "run_times": {"this_property": ["Choice of a supercell: 2 s on 16 vCPUs (AMD EPYC).", "r²SCAN single point, 8 runs: from 18 s (28 atoms, 400 k-points) to 7.9 min (56 atoms, 200 k-points) on 16 vCPUs (AMD EPYC), summing to 23 min.", "r²SCAN relaxation in a fixed cell, 13 runs (56 atoms, 25 k-points): from 29 s (4 steps) to 2.3 min (6 steps) on 16 vCPUs (AMD EPYC), summing to 15 min.", "Together these used 10 vCPU-hours.", "Its runs, timed or not, include those on the perfect crystal, but not any shared ones behind its elements' energies and its competing phases."]}}